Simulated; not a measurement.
{"formula": "C3H9Cl3GaOP", "space_group": "Cc", "property": "spin–orbit splittings at the band edges", "method": {"name": "r²SCAN with spin–orbit coupling", "program": "dft", "known_error": "In our tests on 11 semiconductors with no atom heavier than tellurium, r²SCAN's split-off energies were typically 5% under the measured ones (in Carrier and Wei, arXiv:cond-mat/0403409), while its gaps are usually too narrow, and its spin splittings have had only one test against measurement (Sakano et al., arXiv:1205.3005)."}, "notes": ["The bands, and so the gap, were made self-consistent with spin–orbit coupling, with no atom moved.", "Coordinates of k are in the reciprocal axes of the conventional cell.", "The remaining notes are on the crystal's structure and ground state.", "In a crystal of molecules, the gap in r²SCAN+rVV10 was typically 35 to 45% narrower than by G₀W₀ in our tests."], "structure": {"cell": {"a": 8.114, "b": 10.113, "c": 12.179, "beta": 106.47}, "sites": [["Ga", "4a", -0.0001, 0.2471, -0.0028], ["H", "4a", 0.0373, 0.1021, 0.3008], ["H", "4a", 0.0257, 0.3113, 0.6978], ["H", "4a", 0.0279, 0.1921, 0.5908], ["H", "4a", 0.0687, 0.3623, 0.5691], ["H", "4a", 0.2836, 0.1706, 0.8726], ["H", "4a", 0.2808, 0.0441, 0.7698], ["H", "4a", 0.3348, 0.4423, 0.8192], ["H", "4a", 0.383, 0.4851, 0.6905], ["H", "4a", 0.4779, 0.1207, 0.844], ["C", "4a", 0.087, 0.2829, 0.6321], ["C", "4a", 0.3405, 0.1368, 0.8064], ["C", "4a", 0.401, 0.4104, 0.7574], ["P", "4a", 0.3112, 0.2576, 0.6962], ["O", "4a", 0.3982, 0.2042, 0.6082], ["Cl", "4a", 0.1388, 0.0629, 0.043], ["Cl", "4a", 0.1758, 0.4062, 0.9868], ["Cl", "4a", 0.3019, 0.2686, 0.3348]], "relaxed_in": "r²SCAN+rVV10", "starting_structure": "a measured one from the Crystallography Open Database"}, "values": {"r²SCAN_gap_without_the_coupling_eV": 5.63, "r²SCAN_gap_with_the_coupling_eV": 5.63, "valence_top_at": "zone-boundary point k = (0, 1, 0)", "conduction_bottom_at": "Γ", "valence_spin_splitting_meV": 0, "valence_spin_splitting_coefficient_α_eV_Å": "under 0.05", "conduction_spin_splitting_meV": 0, "conduction_spin_splitting_coefficient_α_eV_Å": "under 0.05"}, "ground_state": {"method": "r²SCAN+rVV10", "program": "dft", "energy_above_hull_meV_per_atom": 0, "magnetic_order": "none"}, "notes_on_the_results": {"notes": ["Without the coupling, neither edge is a threefold level that lies clear of the other bands, so no split-off energy is given.", "Spins at the valence edge: the band's two branches lie within 1 meV of each other. Near the zone-boundary point k = (0, 1, 0) they have no splitting that is linear in k, or one with a coefficient under 0.05 eV Å. The fit gives about 0.014, which is too small to be resolved here.", "Spins at the conduction edge: the band's two branches lie within 1 meV of each other. Near Γ they have no splitting that is linear in k, or one with a coefficient under 0.05 eV Å. The fit gives about 0.006, which is too small to be resolved here."]}, "run_times": {"this_property": ["r²SCAN single point (36 atoms, 24 k-points): 22 s on 4 vCPUs (AMD EPYC).", "r²SCAN single point (36 atoms, 75 k-points): 19 s on 16 vCPUs (Intel Xeon).", "r²SCAN single point with band energies, 2 runs (36 atoms, 24 k-points): 10 s (bands at 10 k-points) and 22 s (bands at 52 k-points) on 16 vCPUs (AMD EPYC).", "r²SCAN+SOC single point with band energies (36 atoms, 24 k-points, with a search for the band edges over many further k-points): 2.0 min on 16 vCPUs (AMD EPYC).", "Together these used 47 vCPU-minutes."]}}